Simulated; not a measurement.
{"formula": "Ca4ZrN4", "space_group": "P-1", "property": "orbital make-up of the electronic states", "method": {"name": "r²SCAN, with Löwdin's projections of the states", "program": "our DFT code", "known_error": "In our tests on 61 crystals, our DFT code and VASP agreed within 0.05 eV on a centre and 1 point on a share nine times in ten, but another choice of orbitals often changes a share by 10 to 60% of itself, and typically moves a centre by 0.1 eV, or by 0.3 for an early metal's d and 0.7 for a metal's p."}, "notes": ["Our DFT code projects the states on free atoms' orbitals, made orthogonal by Löwdin's method, and our own script averages over energy, so counts and shares are approximate.", "A shell's centre is the mean energy of the middle 80% of its filled states, over all its element's atoms, and its marks are the means around their 10% and 90% points. Its count includes its share of the bonds, so a formally empty shell has one too.", "What a shell has below the lowest energy that is counted, as in the 2s bands of N, O and F, is left out, so its count can be short.", "Energies are from the valence-band top, and states are counted down to −12 eV. A shell may have gaps between its marks, so its centre is a mean and needn't be a level. Weight in a distant band can pull a mark far out, and the centre too.", "The shares of the highest filled and the lowest empty state are means over any states that are degenerate with them. Those within 0.3 eV can differ, since a flatter band nearby can outweigh that state.", "The empty d shell of Ca is projected on for the shares, and not for the counts.", "The d shell of Ca is wide enough to take in part of the neighbours' states, so its weight in the filled states can be too high.", "The remaining notes are on the crystal's structure and ground state.", "The gap in r²SCAN is typically 20 to 30% too narrow, by our tests."], "caution": "Some of these results are doubtful; see the notes after them.", "values": {"filled_shells": {"Zr 4d": {"electrons_per_atom": 2.6, "centre_eV": -1.82, "lower_mark_eV": -6.3, "upper_mark_eV": -1.1}, "N 2p": {"electrons_per_atom": 4.6, "centre_eV": -1.15, "lower_mark_eV": -2.2, "upper_mark_eV": -0.3}}, "shares_within_0.3_eV_of_the_valence_band_top_percent": {"N 2p": 85, "Ca 3d": 10, "Zr 4d": 1, "the rest": 4}, "shares_within_0.3_eV_of_the_conduction_band_bottom_percent": {"Ca 3d": 27, "N 2p": 6, "Zr 4d": 3, "the rest": 64}, "shares_of_the_highest_filled_state_percent": {"N 2p": 88, "Ca 3d": 9, "the rest": 3}, "shares_of_the_lowest_empty_state_percent": {"Ca 3d": 25, "N 2p": 3, "Zr 4d": 2, "the rest": 71}}, "structure": {"cell": {"a": 6.119, "b": 6.119, "c": 9.286, "alpha": 84.52, "beta": 70.74, "gamma": 68.5}, "sites": [["Ca", "2i", 0.0379, 0.248, 0.4049], ["Ca", "2i", 0.2624, 0.2439, 0.9936], ["Ca", "2i", 0.3137, 0.7291, 0.8049], ["Ca", "2i", 0.4498, 0.263, 0.5743], ["Zr", "2i", 0.1074, 0.7202, 0.2348], ["N", "2i", 0.0761, 0.4883, 0.8019], ["N", "2i", 0.1853, 0.0139, 0.6154], ["N", "2i", 0.303, 0.5138, 0.3792], ["N", "2i", 0.3106, 0.8439, 0.0432]], "relaxed_in": "r²SCAN", "starting_structure": "a calculated one from the Materials Project"}, "ground_state": {"method": "r²SCAN", "program": "our DFT code", "energy_above_hull_meV_per_atom": 0, "magnetic_order": "none"}, "notes_on_the_results": {"notes": ["The rest of the states lies in shells that aren't named, such as most elements' outer s, or in no orbital, as between the atoms. At the conduction-band bottom it is so large that the named shells are a poor description. Most metals' empty p shells aren't projected on, so their neighbours' counts and shares take in part of that weight."]}, "run_times": {"this_property": ["Our DFT code, r²SCAN single point with density of states, 2 runs (18 atoms, 75 k-points, 700-point k-mesh for the density of states): 53 to 59 s each on 16 vCPUs (AMD EPYC).", "Of these, the runs added for the analysis of the shells (methods run: r²SCAN) used 14 vCPU-minutes.", "Of these, the runs added for the analysis of the band edges (methods run: r²SCAN) used 16 vCPU-minutes.", "A calculation may also rest on runs that weren't added for it."]}}